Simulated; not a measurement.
{"formula": "Ba3GdRu2O9", "space_group": "P6_3/mmc", "property": "magnetic ordering temperature, exchange couplings and magnons", "method": {"name": "r²SCAN linear response, with a classical Monte Carlo", "program": "The DFT code and UppASD 6.0.2"}, "notes": ["These values belong to the calculated collinear order, which may well not be the real one, and another order would have others.", "The spins are turned slightly, with all the electrons free to relax, and the energy is mapped on E = −Σ J e·e over pairs of unit vectors, so a positive J favours parallel spins.", "The model leaves out anisotropy, which can hold a collinear order against a small gain.", "The Curie–Weiss temperature is much rougher than an ordering temperature, and can have the wrong sign where couplings compete.", "A coupling's neighbours are the number of such pairs that an atom of its first site has, on average.", "An element's sites are numbered as they come in the structure.", "The remaining notes are on the crystal's structure and ground state.", "r²SCAN can choose the wrong magnetic order, or give one to a crystal that really has none."], "caution": "Some of these results are doubtful; see the notes after them.", "structure": {"cell": {"a": 5.931, "c": 14.608}, "sites": [["Ba", "2b", 0, 0, 0.25], ["Ba", "4f", "1/3", "2/3", 0.1007], ["Gd", "2a", 0, 0, 0], ["Ru", "4f", "1/3", "2/3", 0.6626], ["O", "6h", 0.5111, 0.0222, 0.25], ["O", "12k", 0.1764, 0.3528, 0.5904]], "relaxed_in": "r²SCAN", "starting_structure": "a measured one from the Crystallography Open Database"}, "values": {"neel_temperature_K": null, "mean_field_temperature_K": 413, "curie_weiss_temperature_K": -18, "model_keeps_the_order": false, "magnon_bandwidth_meV": null, "mean_spins_with_what_they_induce_μB": {"Gd": 6.96, "Ru": 2.44}, "chief_couplings": [{"pair": "Ru–Ru", "distance_Å": 2.55, "neighbours": 1, "spins": "parallel", "J_meV": 96.9}, {"pair": "Ru–Ru", "distance_Å": 5.86, "neighbours": 3, "spins": "67% opposed", "J_meV": -4.1}, {"pair": "Ru–Ru", "distance_Å": 5.93, "neighbours": 2, "spins": "parallel", "J_meV": -1.6}, {"pair": "Ru–Ru", "distance_Å": 5.93, "neighbours": 4, "spins": "opposed", "J_meV": -0.8}, {"pair": "Ru–Ru", "distance_Å": 8.07, "neighbours": 2, "spins": "parallel", "J_meV": -1.0}, {"pair": "Ru–Ru", "distance_Å": 8.07, "neighbours": 4, "spins": "opposed", "J_meV": -0.7}, {"pair": "Gd–Ru", "distance_Å": 4.17, "neighbours": 6, "spins": "67% opposed", "J_meV": -5.9}]}, "measured": ["The measured magnetic order is antiferromagnetic, at 2 K, by magnetometry and heat capacity, on a polycrystal (Chhillar et al., arXiv:2110.01417, 2021).", "The measured Néel temperature is about 14.8 K, by magnetometry and heat capacity, on a polycrystal (Chhillar et al., arXiv:2110.01417, 2021).", "A real order can be non-collinear, or repeat over a longer distance than any of the few arrangements that are calculated."], "ground_state": {"method": "r²SCAN", "program": "dft", "energy_above_hull_meV_per_atom": 0, "magnetic_order": "antiferromagnetic", "kind_of_order_is_decided_in_this_method": null}, "notes_on_the_results": {"notes": ["In this calculation it is an insulator. The moments on O1 (0.12 μB) and O2 (0.14 μB) count as induced, and not as spins. Induced moments are by Hirshfeld's partitioning.", "All of one atom's couplings add up to: Gd +10.5, Ru +110 meV. In such a sum each counts as positive where it favours this order. The model fades them out between 7 and 14 Å, and each sum is of the faded ones, though the chief couplings are given whole. In the model, parallel spins lie 26 meV per spin above this order, with the structure held.", "Cooled in UppASD, the model ends in a spiral or canted state, 0.27 meV per spin below this order. That gain is 0.7% of the cooled state's energy. In that state the Gd–Ru pairs at 4.17 Å that are parallel in this order have a mean cosine of +0.31, and the Gd–Ru pairs at 4.17 Å that are opposed in this order have a mean cosine of −0.87.", "In a classical Monte Carlo (UppASD) the cooled state orders at 37 K, against 413 K in mean field. Since that state isn't the collinear order that was calculated, only the mean-field figure, which is nearly the same for both, is given as a value. Many other orders have almost the same energy, and the order in which the simulated sample began may only be frozen in, so the Monte Carlo's figure is an upper bound.", "The response is on a k-mesh of 54 points, with a smearing of 0.05 eV.", "With the same couplings, quantum spins that all had one S would have mean-field and Curie–Weiss temperatures (S + 1)/S times as large as these classical ones. But the model's moments differ in size, and if the real spins do too, no such factor holds.", "The remaining notes are on the crystal's structure and ground state.", "Whether the kind of order is decided isn't given, since it didn't pass our checks.", "Without a U, the gap in r²SCAN of a compound with moments on an open d shell can be several times too narrow.", "The ground state leaves out spin–orbit coupling, which is strong on Ru, and can change or remove the moments, and with them the order and any gap."]}, "run_times": {"this_property": ["r²SCAN single point (60 atoms, 24 k-points, spin-polarised, light settings): 22 s on 16 vCPUs (AMD EPYC).", "r²SCAN single point with exchange couplings (60 atoms, 54 k-points, spin-polarised): 7.6 min on 16 vCPUs (Intel Xeon).", "UppASD, classical Heisenberg Monte Carlo temperature scan with the model's ground state (12 spins and 936 couplings per cell, supercells of some thousands of spins): 5.8 min on 2 vCPUs (Intel Xeon).", "Together these used 2.3 vCPU-hours."]}}